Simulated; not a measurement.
{"material": "amorphous AlLaO₃ on Si", "family": "amorphous insulators on silicon, germanium and other cubic channels", "design": {"channel": "Si", "host": "Al", "guest": "La", "share": 0.5, "nitrogen": 0}, "what": "one periodic stack of amorphous AlLaO₃ and Si(001), with two interfaces", "formula": "Al23La23O85Si88", "method": "A stack is periodic, with two abrupt interfaces on Si(001), and has no native oxide, interlayer, hydrogen or fixed charge. The insulator has just enough extra anions to take the electrons of the faces' cut bonds. The insulator was melted and quenched between the faces by the learned potential PET-MAD, with every mass set to 25 u, under restraints that keep the channel whole, its back bonds free of anions, the anions apart and the film unpolarised. Then r²SCAN relaxed it for up to about eight steps at one k-point, with the channel's inner planes held, and lined up the two sides by the potentials at their atoms. The insulator's edges are medians over 6 cells of the glass alone, which PET-MAD quenched and r²SCAN relaxed. They are from PBE0 with 1/ε∞ of exact exchange, in one snapshot of PET-MAD's zero-point and 300 K vibrations. The channel's edges are HSE06's at r²SCAN's lattice, with the valence edge raised as spin–orbit coupling raises r²SCAN's. The code is our DFT code, but for the channel's lattice and spin–orbit shift and the glass's ε∞, which are VASP's.", "check_against_measurements": {"summary": "This method failed its check, against internal photoemission from one group on 12 channels and photoemission from seven groups on silicon. Between channels, a change in the insulator's conduction edge over the channel's valence edge was 0.68 eV off (root mean square), where 0.5 was allowed and predicting no change gives 0.70. A change of insulator was 0.69 eV off for electrons, against 0.64, and 0.87 for holes, against 0.92. Without silica, both were about twice as far off as predicting no change. Against internal photoemission, the conduction edges of insulators other than silica lay 0.5 eV too low on silicon, on average, and 0.5 eV too high on germanium. Barriers for holes were 0.7 eV too high on average, and Al₂O₃'s and HfO₂'s on silicon 0.9 to 2.3 eV too high. Nine of the alloy channels weren't compared, SiGe among them. The channel's gap, which the barrier for electrons subtracts, is unchecked, as are the density, the permittivity and the bonds.", "properties": {}}, "caveats": ["The potential feels no long-range field, and it sets where the ions near the interface end up, and so the interface's dipole. Melting eight pairs again in r²SCAN moved their mean barriers by up to 0.7 eV, and the standard errors leave that out.", "A stack has a gap if r²SCAN gives it over 0.3 eV at its one k-point. The others are averaged in, and the mean is unsound if they are the majority.", "By our own rule, a cell is partly crystallised if its cations' strongest Bragg peak is over half a perfect crystal's. Glassy ones have 0.15 to 0.4 of it, and some lie between.", "The hybrid's gaps of these glasses can miss those of real films by about 2 eV either way. Silica's is 9.9 eV against a measured 8.9 (Afanas'ev and Stesmans, 2000)."], "against_photoemission": "In this design's mean, the insulator's conduction edge over the channel's valence edge is 0.14 eV above one group's measured value, and the barrier for holes is 0.30 eV above what follows from that group's gap of the insulator.", "this_stack": {"electron_barrier_ev": 1.944, "hole_barrier_ev": 3.081, "r2scan_gap_at_one_k_point_ev": 1.201}, "mean_of_all_stacks": {"electron_barrier_ev": 2.124, "hole_barrier_ev": 2.901, "percent_with_a_gap": 100.0}, "partly_crystallised": false, "strongest_bragg_peak_of_the_cations": 0.182, "mean_atom_of_the_channel_faces": {"bonds_to_insulator_anions": 2.0, "bonds_to_insulator_cations": 0.0, "bonds_along_the_face": 0.0, "share_with_under_four_bonds": 0.0}, "largest_force_left_ev_angstrom": 0.148, "quench_ps": 13.8, "structure_from_learned_potential": {"lattice_angstrom": [[10.88, 0.0, 0.0], [0.0, 10.88, 0.0], [0.0, 0.0, 32.148]], "sites_fractional": [["Si", 0.9918, 0.9719, 0.422], ["Si", 0.2698, 0.2763, 0.4185], ["Si", 0.985, 0.4803, 0.424], ["Si", 0.2801, 0.7742, 0.4234], ["Si", 0.479, 0.9927, 0.4241], ["Si", 0.7713, 0.2717, 0.4262], ["Si", 0.4782, 0.4813, 0.4257], ["Si", 0.7755, 0.773, 0.4268], ["Si", 0.1262, 0.3824, 0.379], ["Si", 0.3729, 0.1251, 0.3793], ["Si", 0.1323, 0.8705, 0.3794], ["Si", 0.38, 0.626, 0.382], ["Si", 0.6251, 0.375, 0.3836], ["Si", 0.8772, 0.123, 0.3847], ["Si", 0.6291, 0.881, 0.3848], ["Si", 0.875, 0.6261, 0.3832], ["Si", 0.0006, 0.2482, 0.3396], ["Si", 0.2487, 0.0016, 0.3374], ["Si", 0.0009, 0.747, 0.3389], ["Si", 0.2526, 0.5063, 0.338], ["Si", 0.5026, 0.2507, 0.339], ["Si", 0.7509, 0.0026, 0.3401], ["Si", 0.5067, 0.7523, 0.3402], ["Si", 0.7489, 0.5014, 0.34], ["Si", 0.125, 0.125, 0.2961], ["Si", 0.375, 0.375, 0.2961], ["Si", 0.125, 0.625, 0.2961], ["Si", 0.375, 0.875, 0.2961], ["Si", 0.625, 0.125, 0.2961], ["Si", 0.875, 0.375, 0.2961], ["Si", 0.625, 0.625, 0.2961], ["Si", 0.875, 0.875, 0.2961], ["Si", 0.0, 0.0, 0.2538], ["Si", 0.25, 0.25, 0.2538], ["Si", 0.0, 0.5, 0.2538], ["Si", 0.25, 0.75, 0.2538], ["Si", 0.5, 0.0, 0.2538], ["Si", 0.75, 0.25, 0.2538], ["Si", 0.5, 0.5, 0.2538], ["Si", 0.75, 0.75, 0.2538], ["Si", 0.125, 0.375, 0.2115], ["Si", 0.375, 0.125, 0.2115], ["Si", 0.125, 0.875, 0.2115], ["Si", 0.375, 0.625, 0.2115], ["Si", 0.625, 0.375, 0.2115], ["Si", 0.875, 0.125, 0.2115], ["Si", 0.625, 0.875, 0.2115], ["Si", 0.875, 0.625, 0.2115], ["Si", 0.0, 0.25, 0.1692], ["Si", 0.25, 0.0, 0.1692], ["Si", 0.0, 0.75, 0.1692], ["Si", 0.25, 0.5, 0.1692], ["Si", 0.5, 0.25, 0.1692], ["Si", 0.75, 0.0, 0.1692], ["Si", 0.5, 0.75, 0.1692], ["Si", 0.75, 0.5, 0.1692], ["Si", 0.125, 0.125, 0.1269], ["Si", 0.375, 0.375, 0.1269], ["Si", 0.125, 0.625, 0.1269], ["Si", 0.375, 0.875, 0.1269], ["Si", 0.625, 0.125, 0.1269], ["Si", 0.875, 0.375, 0.1269], ["Si", 0.625, 0.625, 0.1269], ["Si", 0.875, 0.875, 0.1269], ["Si", 0.0009, 0.999, 0.0835], ["Si", 0.2507, 0.249, 0.083], ["Si", 0.996, 0.504, 0.0853], ["Si", 0.2543, 0.7443, 0.0846], ["Si", 0.4936, 0.0069, 0.0866], ["Si", 0.7484, 0.2525, 0.0842], ["Si", 0.502, 0.4975, 0.0821], ["Si", 0.7515, 0.7494, 0.0834], ["Si", 0.1212, 0.3795, 0.0444], ["Si", 0.3767, 0.1235, 0.0388], ["Si", 0.1257, 0.8647, 0.0431], ["Si", 0.3775, 0.6215, 0.0391], ["Si", 0.6271, 0.3723, 0.0378], ["Si", 0.875, 0.1299, 0.0424], ["Si", 0.6184, 0.8831, 0.0473], ["Si", 0.8793, 0.627, 0.0391], ["Si", 0.9782, 0.2797, 0.0013], ["Si", 0.2618, 0.973, 0.0014], ["Si", 0.0347, 0.7201, 0.9959], ["Si", 0.2341, 0.5037, 0.9991], ["Si", 0.5306, 0.2181, 0.9952], ["Si", 0.7336, 0.0101, 0.005], ["Si", 0.4831, 0.7812, 0.0033], ["Si", 0.7685, 0.4888, 0.997], ["O", 0.1515, 0.2792, 0.592], ["O", 0.9034, 0.2495, 0.5904], ["O", 0.8685, 0.517, 0.5767], ["O", 0.73, 0.6508, 0.6372], ["Al", 0.4619, 0.202, 0.7772], ["O", 0.6833, 0.3627, 0.5601], ["O", 0.8073, 0.0686, 0.6566], ["O", 0.6894, 0.5591, 0.7162], ["O", 0.3776, 0.3321, 0.5485], ["O", 0.5649, 0.2848, 0.8081], ["O", 0.9976, 0.9078, 0.8726], ["La", 0.3501, 0.1889, 0.6052], ["La", 0.2114, 0.3321, 0.8174], ["O", 0.3051, 0.0044, 0.8839], ["Al", 0.5105, 0.9567, 0.57], ["O", 0.6189, 0.8499, 0.5838], ["Al", 0.9944, 0.613, 0.5865], ["La", 0.0167, 0.3748, 0.6482], ["O", 0.041, 0.1823, 0.6794], ["Al", 0.4392, 0.0835, 0.6921], ["O", 0.5545, 0.1107, 0.5613], ["Al", 0.2343, 0.6212, 0.8317], ["O", 0.6547, 0.8173, 0.7021], ["O", 0.0697, 0.5716, 0.6325], ["Al", 0.7524, 0.4226, 0.6972], ["O", 0.2791, 0.4171, 0.962], ["O", 0.542, 0.6497, 0.8888], ["O", 0.2484, 0.0853, 0.5277], ["O", 0.4714, 0.716, 0.6448], ["O", 0.31, 0.1784, 0.6848], ["O", 0.1103, 0.8166, 0.6408], ["O", 0.4613, 0.8665, 0.8384], ["O", 0.4348, 0.8753, 0.5276], ["O", 0.423, 0.689, 0.7289], ["O", 0.2258, 0.7187, 0.4659], ["O", 0.7216, 0.2907, 0.7269], ["O", 0.2243, 0.6722, 0.8833], ["Al", 0.6387, 0.1682, 0.9184], ["La", 0.9638, 0.9943, 0.9372], ["La", 0.1325, 0.0178, 0.837], ["O", 0.5265, 0.1295, 0.6495], ["La", 0.2027, 0.398, 0.5244], ["O", 0.22, 0.4346, 0.6875], ["O", 0.6805, 0.3093, 0.8914], ["Al", 0.8679, 0.3043, 0.7526], ["O", 0.5532, 0.7533, 0.9599], ["O", 0.9941, 0.9661, 0.6992], ["O", 0.8723, 0.3807, 0.9816], ["O", 0.5212, 0.5291, 0.4708], ["La", 0.7287, 0.0299, 0.7242], ["La", 0.0455, 0.7303, 0.5], ["O", 0.9049, 0.7231, 0.7033], ["O", 0.9079, 0.1477, 0.7571], ["O", 0.3385, 0.3199, 0.8731], ["O", 0.5992, 0.5965, 0.5744], ["La", 0.3765, 0.792, 0.9051], ["La", 0.7283, 0.157, 0.8295], ["Al", 0.4349, 0.0248, 0.8515], ["Al", 0.8059, 0.5119, 0.8242], ["Al", 0.0643, 0.8689, 0.5922], ["Al", 0.0565, 0.1123, 0.7328], ["La", 0.2543, 0.6394, 0.6614], ["O", 0.3853, 0.8773, 0.436], ["O", 0.3689, 0.8719, 0.9844], ["O", 0.9137, 0.4231, 0.7159], ["Al", 0.2549, 0.2993, 0.7159], ["O", 0.0335, 0.2286, 0.9574], ["O", 0.3661, 0.5367, 0.8165], ["O", 0.1342, 0.2557, 0.7503], ["O", 0.8953, 0.8637, 0.4388], ["Al", 0.2946, 0.9405, 0.5446], ["O", 0.7655, 0.7552, 0.8935], ["O", 0.8543, 0.369, 0.8024], ["O", 0.6431, 0.1152, 0.9792], ["O", 0.0285, 0.0297, 0.6026], ["O", 0.1363, 0.6122, 0.9847], ["Al", 0.0332, 0.8135, 0.689], ["Al", 0.7518, 0.6906, 0.6899], ["Al", 0.4972, 0.789, 0.6929], ["O", 0.3705, 0.1039, 0.8085], ["O", 0.9561, 0.7644, 0.5728], ["La", 0.903, 0.3225, 0.9031], ["O", 0.0308, 0.5176, 0.4703], ["La", 0.664, 0.7797, 0.8316], ["O", 0.1766, 0.7487, 0.8038], ["O", 0.1626, 0.8549, 0.5492], ["O", 0.7307, 0.7248, 0.4717], ["O", 0.7167, 0.5525, 0.9552], ["La", 0.2991, 0.8608, 0.7608], ["O", 0.73, 0.2486, 0.4743], ["O", 0.5242, 0.1095, 0.738], ["O", 0.0643, 0.0041, 0.465], ["O", 0.4094, 0.9241, 0.6976], ["O", 0.6478, 0.5461, 0.8166], ["O", 0.3624, 0.9801, 0.5937], ["La", 0.8609, 0.3636, 0.5232], ["O", 0.0013, 0.7756, 0.9509], ["La", 0.0199, 0.6071, 0.7595], ["O", 0.1439, 0.0074, 0.7641], ["La", 0.5594, 0.7023, 0.512], ["O", 0.3763, 0.3706, 0.4386], ["Al", 0.9657, 0.0602, 0.6549], ["O", 0.1119, 0.5171, 0.82], ["O", 0.1514, 0.7358, 0.7169], ["Al", 0.1371, 0.1207, 0.4914], ["La", 0.9818, 0.6948, 0.8803], ["O", 0.4974, 0.2419, 0.946], ["O", 0.802, 0.1233, 0.9071], ["O", 0.0318, 0.2089, 0.5211], ["O", 0.0888, 0.2098, 0.8682], ["Al", 0.6016, 0.7158, 0.6121], ["Al", 0.7183, 0.5, 0.5979], ["O", 0.5199, 0.0742, 0.4628], ["La", 0.5099, 0.5056, 0.7621], ["O", 0.8721, 0.6546, 0.8071], ["Al", 0.0371, 0.1755, 0.5752], ["O", 0.5655, 0.0816, 0.878], ["O", 0.8813, 0.374, 0.4358], ["La", 0.6967, 0.1948, 0.6131], ["O", 0.741, 0.4017, 0.6436], ["O", 0.8682, 0.5072, 0.8748], ["O", 0.7096, 0.9745, 0.7973], ["O", 0.2011, 0.2384, 0.4618], ["O", 0.3724, 0.3248, 0.7549], ["O", 0.1887, 0.026, 0.962], ["Al", 0.6606, 0.6785, 0.9263], ["O", 0.799, 0.9235, 0.9722], ["La", 0.5159, 0.4345, 0.8716], ["La", 0.5302, 0.2462, 0.506], ["La", 0.2599, 0.2225, 0.9285], ["O", 0.1025, 0.5703, 0.5473]]}, "structure_after_r2scan": {"lattice_angstrom": [[10.88, 0.0, 0.0], [0.0, 10.88, 0.0], [0.0, 0.0, 32.148]], "sites_fractional": [["Si", 0.9915, 0.97, 0.4218], ["Si", 0.2701, 0.2749, 0.4179], ["Si", 0.9845, 0.4817, 0.4229], ["Si", 0.2806, 0.7745, 0.4231], ["Si", 0.4784, 0.9944, 0.4234], ["Si", 0.7729, 0.2714, 0.4252], ["Si", 0.4795, 0.4795, 0.4254], ["Si", 0.7756, 0.7709, 0.4256], ["Si", 0.1271, 0.3829, 0.379], ["Si", 0.3721, 0.1247, 0.3786], ["Si", 0.1318, 0.8702, 0.3792], ["Si", 0.3808, 0.6261, 0.3822], ["Si", 0.6252, 0.3737, 0.3832], ["Si", 0.878, 0.1221, 0.3847], ["Si", 0.6292, 0.8818, 0.3848], ["Si", 0.8743, 0.6258, 0.3821], ["Si", 0.0009, 0.2485, 0.3395], ["Si", 0.2481, 0.0009, 0.3369], ["Si", 0.0007, 0.7472, 0.3383], ["Si", 0.2535, 0.5067, 0.3379], ["Si", 0.502, 0.2506, 0.3386], ["Si", 0.7514, 0.0021, 0.3398], ["Si", 0.5069, 0.7527, 0.3401], ["Si", 0.7485, 0.5002, 0.3394], ["Si", 0.125, 0.125, 0.2961], ["Si", 0.375, 0.375, 0.2961], ["Si", 0.125, 0.625, 0.2961], ["Si", 0.375, 0.875, 0.2961], ["Si", 0.625, 0.125, 0.2961], ["Si", 0.875, 0.375, 0.2961], ["Si", 0.625, 0.625, 0.2961], ["Si", 0.875, 0.875, 0.2961], ["Si", 0.0, 0.0, 0.2538], ["Si", 0.25, 0.25, 0.2538], ["Si", 0.0, 0.5, 0.2538], ["Si", 0.25, 0.75, 0.2538], ["Si", 0.5, 0.0, 0.2538], ["Si", 0.75, 0.25, 0.2538], ["Si", 0.5, 0.5, 0.2538], ["Si", 0.75, 0.75, 0.2538], ["Si", 0.125, 0.375, 0.2115], ["Si", 0.375, 0.125, 0.2115], ["Si", 0.125, 0.875, 0.2115], ["Si", 0.375, 0.625, 0.2115], ["Si", 0.625, 0.375, 0.2115], ["Si", 0.875, 0.125, 0.2115], ["Si", 0.625, 0.875, 0.2115], ["Si", 0.875, 0.625, 0.2115], ["Si", 0.0, 0.25, 0.1692], ["Si", 0.25, 0.0, 0.1692], ["Si", 0.0, 0.75, 0.1692], ["Si", 0.25, 0.5, 0.1692], ["Si", 0.5, 0.25, 0.1692], ["Si", 0.75, 0.0, 0.1692], ["Si", 0.5, 0.75, 0.1692], ["Si", 0.75, 0.5, 0.1692], ["Si", 0.125, 0.125, 0.1269], ["Si", 0.375, 0.375, 0.1269], ["Si", 0.125, 0.625, 0.1269], ["Si", 0.375, 0.875, 0.1269], ["Si", 0.625, 0.125, 0.1269], ["Si", 0.875, 0.375, 0.1269], ["Si", 0.625, 0.625, 0.1269], ["Si", 0.875, 0.875, 0.1269], ["Si", 0.0005, 0.9988, 0.0836], ["Si", 0.2502, 0.2491, 0.0832], ["Si", 0.9957, 0.5038, 0.0853], ["Si", 0.2541, 0.7437, 0.0846], ["Si", 0.4932, 0.0068, 0.0867], ["Si", 0.7479, 0.2526, 0.0843], ["Si", 0.5013, 0.4978, 0.0823], ["Si", 0.7512, 0.7496, 0.0837], ["Si", 0.1201, 0.378, 0.0444], ["Si", 0.375, 0.1232, 0.0387], ["Si", 0.124, 0.8637, 0.0433], ["Si", 0.3768, 0.6211, 0.0389], ["Si", 0.6257, 0.3722, 0.0377], ["Si", 0.8746, 0.1297, 0.0424], ["Si", 0.6176, 0.8823, 0.0475], ["Si", 0.8776, 0.627, 0.0392], ["Si", 0.9762, 0.2803, 0.001], ["Si", 0.2599, 0.9721, 0.0018], ["Si", 0.0335, 0.7184, 0.9963], ["Si", 0.2324, 0.5022, 0.9992], ["Si", 0.5288, 0.218, 0.9951], ["Si", 0.7316, 0.0105, 0.0052], ["Si", 0.482, 0.7824, 0.0033], ["Si", 0.7674, 0.4879, 0.9972], ["O", 0.1513, 0.2795, 0.5916], ["O", 0.9049, 0.2489, 0.5905], ["O", 0.8692, 0.5161, 0.5762], ["O", 0.7296, 0.6495, 0.6364], ["Al", 0.4599, 0.2, 0.7759], ["O", 0.6858, 0.3628, 0.5587], ["O", 0.8064, 0.0675, 0.6553], ["O", 0.6863, 0.5602, 0.7153], ["O", 0.3787, 0.3323, 0.5486], ["O", 0.5612, 0.2826, 0.8076], ["O", 0.9972, 0.9073, 0.8726], ["La", 0.3484, 0.1859, 0.6037], ["La", 0.2104, 0.3336, 0.8163], ["O", 0.3037, 0.0068, 0.8838], ["Al", 0.512, 0.9552, 0.5684], ["O", 0.6165, 0.846, 0.583], ["Al", 0.9951, 0.6125, 0.5853], ["La", 0.0139, 0.3751, 0.6469], ["O", 0.0389, 0.1826, 0.6788], ["Al", 0.4383, 0.0824, 0.6906], ["O", 0.556, 0.1095, 0.5597], ["Al", 0.2335, 0.6222, 0.8308], ["O", 0.6538, 0.8181, 0.7011], ["O", 0.07, 0.5717, 0.6314], ["Al", 0.7496, 0.4234, 0.6965], ["O", 0.2783, 0.4166, 0.9618], ["O", 0.5374, 0.6479, 0.8898], ["O", 0.2441, 0.0833, 0.5286], ["O", 0.4701, 0.7109, 0.6451], ["O", 0.3095, 0.1781, 0.6834], ["O", 0.1062, 0.8179, 0.6406], ["O", 0.4589, 0.8667, 0.8382], ["O", 0.436, 0.8758, 0.5258], ["O", 0.4244, 0.6916, 0.7303], ["O", 0.2277, 0.7196, 0.466], ["O", 0.7174, 0.2938, 0.7269], ["O", 0.2215, 0.6701, 0.8829], ["Al", 0.6374, 0.1678, 0.9176], ["La", 0.9611, 0.993, 0.9372], ["La", 0.1315, 0.0169, 0.8362], ["O", 0.5271, 0.1286, 0.6485], ["La", 0.2039, 0.3973, 0.5235], ["O", 0.219, 0.4352, 0.6871], ["O", 0.6781, 0.3097, 0.8913], ["Al", 0.8636, 0.3062, 0.7523], ["O", 0.5518, 0.7569, 0.9597], ["O", 0.9897, 0.9672, 0.6991], ["O", 0.8717, 0.3815, 0.9815], ["O", 0.5225, 0.5238, 0.4711], ["La", 0.7281, 0.0284, 0.7228], ["La", 0.0458, 0.7308, 0.499], ["O", 0.9026, 0.7234, 0.7028], ["O", 0.9043, 0.1497, 0.7566], ["O", 0.3361, 0.3162, 0.8722], ["O", 0.5983, 0.5931, 0.574], ["La", 0.373, 0.7917, 0.9048], ["La", 0.725, 0.1587, 0.8283], ["Al", 0.433, 0.0254, 0.8511], ["Al", 0.8035, 0.5113, 0.8248], ["Al", 0.0641, 0.8684, 0.5914], ["Al", 0.0531, 0.1138, 0.7324], ["La", 0.2521, 0.6378, 0.662], ["O", 0.3837, 0.8797, 0.4354], ["O", 0.367, 0.8718, 0.9847], ["O", 0.9107, 0.425, 0.7158], ["Al", 0.2535, 0.2983, 0.7147], ["O", 0.0311, 0.2283, 0.957], ["O", 0.3635, 0.5343, 0.8163], ["O", 0.1339, 0.2553, 0.7497], ["O", 0.8956, 0.8609, 0.4383], ["Al", 0.2955, 0.938, 0.5437], ["O", 0.7614, 0.7542, 0.8934], ["O", 0.8498, 0.368, 0.8028], ["O", 0.6417, 0.1159, 0.9794], ["O", 0.0281, 0.0295, 0.6018], ["O", 0.1337, 0.6099, 0.9845], ["Al", 0.0306, 0.8151, 0.6887], ["Al", 0.7499, 0.6908, 0.6889], ["Al", 0.4962, 0.7877, 0.6927], ["O", 0.3693, 0.1003, 0.8072], ["O", 0.9572, 0.7634, 0.5711], ["La", 0.9022, 0.3194, 0.9017], ["O", 0.0268, 0.5206, 0.4695], ["La", 0.6636, 0.7813, 0.8316], ["O", 0.1791, 0.753, 0.8042], ["O", 0.1654, 0.8507, 0.5495], ["O", 0.7305, 0.7211, 0.4705], ["O", 0.7131, 0.5529, 0.9559], ["La", 0.3007, 0.8647, 0.7606], ["O", 0.7329, 0.2488, 0.4736], ["O", 0.5225, 0.1075, 0.7369], ["O", 0.0629, 0.0014, 0.4652], ["O", 0.4079, 0.9228, 0.6965], ["O", 0.6455, 0.5447, 0.8169], ["O", 0.3647, 0.9772, 0.5925], ["La", 0.8634, 0.3649, 0.5218], ["O", 0.9986, 0.7738, 0.9512], ["La", 0.0156, 0.6089, 0.7589], ["O", 0.14, 0.0081, 0.7635], ["La", 0.5605, 0.7004, 0.5115], ["O", 0.3771, 0.3685, 0.4381], ["Al", 0.9649, 0.0599, 0.6542], ["O", 0.1101, 0.5199, 0.8189], ["O", 0.1478, 0.7376, 0.717], ["Al", 0.1361, 0.1193, 0.4911], ["La", 0.9825, 0.6942, 0.88], ["O", 0.495, 0.2413, 0.9458], ["O", 0.7996, 0.123, 0.9063], ["O", 0.0315, 0.2093, 0.5204], ["O", 0.0858, 0.2099, 0.8672], ["Al", 0.5997, 0.7128, 0.6117], ["Al", 0.7187, 0.4984, 0.5968], ["O", 0.5169, 0.078, 0.462], ["La", 0.5098, 0.5041, 0.7619], ["O", 0.869, 0.6544, 0.8076], ["Al", 0.0379, 0.1753, 0.5744], ["O", 0.5637, 0.0811, 0.8774], ["O", 0.8818, 0.3747, 0.4345], ["La", 0.6967, 0.1935, 0.6115], ["O", 0.7383, 0.4004, 0.6428], ["O", 0.868, 0.5066, 0.8752], ["O", 0.7093, 0.974, 0.7962], ["O", 0.2017, 0.235, 0.461], ["O", 0.3717, 0.323, 0.7536], ["O", 0.1867, 0.0243, 0.962], ["Al", 0.657, 0.6787, 0.9267], ["O", 0.7959, 0.9247, 0.9718], ["La", 0.5123, 0.4337, 0.8721], ["La", 0.5327, 0.2495, 0.5051], ["La", 0.257, 0.221, 0.9279], ["O", 0.1018, 0.5665, 0.5464]]}, "definitions": "The barrier for holes is the channel's valence edge less the insulator's, and that for electrons is the insulator's conduction edge less the channel's. By our own rule, the glass's valence edge passes over one filled level for every 20 anions, which in oxides usually puts it 0.2 to 0.7 eV under the highest, and with nitrogen can put it further. Its conduction edge passes over up to as many empty levels that are spread over fewer than ten atoms.", "run_times": ["r²SCAN and HSE06 on the channel's crystal in our DFT code (8 atoms): 26 s on 16 vCPUs (Intel Xeon).", "melt, quench and vibrations of the glass with PET-MAD, 6 runs (105 atoms): 854 to 948 s each on 4 vCPUs (Intel Xeon).", "r²SCAN relaxation of the glass in our DFT code, 6 runs (105 atoms): 147 to 746 s each on 16 vCPUs (AMD EPYC, Intel Xeon).", "levels of the glass in our DFT code, once with HSE06 and twice with dielectric-dependent PBE0, 6 runs (105 atoms): 318 to 396 s each on 16 vCPUs (AMD EPYC, Intel Xeon).", "melt and quench of the insulator on the channel with PET-MAD, 10 runs (219 atoms): 588 to 718 s each on 16 vCPUs (Intel Xeon).", "r²SCAN relaxation of the stack in our DFT code, 10 runs (219 atoms): 97 to 202 s each on 16 vCPUs (AMD EPYC, Intel Xeon)."]}